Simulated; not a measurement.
{"formula": "NiMnCl4", "space_group": "P2/m", "property": "electric field gradients and quadrupole couplings", "method": {"name": "r²SCAN+U+rVV10 (U = 2.4 eV on Ni and 1.7 eV on Mn)", "program": "our DFT code", "known_error": "In our tests on 74 crystals, none a known magnet or with a U, 83 quadrupole couplings lay typically 10% from the measured ones, but small ones can be far off, and in four salts with nearly degenerate d orbitals Fe's Mössbauer splittings were mostly 1.6 to 3 times too large."}, "notes": ["The gradients are for atoms at rest. Vzz is the tensor's principal value of largest size. A coupling is the size of eQVzz/h, for the isotope's tabulated quadrupole moment Q (Stone, IAEA, INDC(NDS)-0833, 2021). A site's number counts its element's sites in the structure's order.", "The gradient at Ni is less sure than the known error says. In our repeats of gradients over 0.3 × 10²¹ V/m² that passed our other checks, our DFT code's and VASP's sizes differed by over a quarter at 17 of 48 sites of Ni and 12 of 44 of Ir, against 4% of all others.", "The gradients are those of the magnetic state, whose order, uneven filling of the orbitals or slight distortion can give a site a gradient or an asymmetry that the structure's symmetry forbids. Where it makes a site's atoms differ, the largest is given. An NQR line leaves out the hyperfine field of that order, which would split it.", "The remaining notes are on the crystal's structure and ground state.", "In our tests on five chlorides and bromides, the gap in r²SCAN with a U was up to 1.5 eV too narrow.", "r²SCAN+U+rVV10 can choose the wrong magnetic order, or give one to a crystal that really has none."], "caution": "Some of these results are doubtful; see the notes after them.", "values": {"sites": {"Ni": {"Vzz_1e21_V_per_m2": -0.27, "asymmetry": 0.58, "isotope": "61Ni", "quadrupole_coupling_size_MHz": 1.07, "highest_NQR_line_MHz": 0.565}, "Mn": {"Vzz_1e21_V_per_m2": -0.94, "asymmetry": 0.99, "isotope": "55Mn", "quadrupole_coupling_size_MHz": 7.46, "highest_NQR_line_MHz": 1.98}, "Cl1": {"Vzz_1e21_V_per_m2": 3.58, "asymmetry": 0.2, "Vzz_axis": "at 18° to its shortest bond (to Ni)", "isotope": "35Cl", "quadrupole_coupling_size_MHz": 7.08, "highest_NQR_line_MHz": 3.56}, "Cl2": {"Vzz_1e21_V_per_m2": -4.24, "asymmetry": 0.89, "Vzz_axis": "at 71° to its shortest bond (to Ni)", "isotope": "35Cl", "quadrupole_coupling_size_MHz": 8.37, "highest_NQR_line_MHz": 4.71}}}, "structure": {"cell": {"a": 6.209, "b": 3.567, "c": 5.784, "beta": 89.78}, "sites": [["Ni", "1a", 0, 0, 0], ["Mn", "1e", 0.5, 0.5, 0], ["Cl", "2m", 0.3208, 0, 0.7599], ["Cl", "2n", 0.1539, 0.5, 0.2317]], "relaxed_in": "r²SCAN+U+rVV10 (U = 2.4 eV on Ni and 1.7 eV on Mn)", "starting_structure": "a calculated one from the Alexandria database"}, "ground_state": {"method": "r²SCAN+U+rVV10", "program": "our DFT code", "energy_above_hull_meV_per_atom": 12, "magnetic_order": "antiferromagnetic"}, "notes_on_the_results": {"notes": ["By Löwdin's projections, Cl1's p orbital along the axis of Vzz holds 1.83 electrons, and the two across it 1.88 each on average; Cl2's p orbital along the axis of Vzz holds 1.90 electrons, and the two across it 1.84 each on average. These counts move charge from anions to cations, so they compare only between sites with like neighbours, and to about 0.03 electron. In our tests an imbalance of under 0.2 electron followed the gradient poorly.", "Where the asymmetry is near 1, Vzz's sign and axis say little."]}, "run_times": {"this_property": ["Our DFT code, r²SCAN+U+rVV10 single point with electric field gradients (12 atoms, 144 k-points, spin-polarised): 26 s on 16 vCPUs (Intel Xeon).", "Our DFT code, r²SCAN+U+rVV10 single point (12 atoms, 144 k-points, spin-polarised): 25 s on 16 vCPUs (Intel Xeon).", "Together these used 14 vCPU-minutes."]}}